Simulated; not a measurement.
{"formula": "InGaSn", "space_group": "I4mm", "property": "Mössbauer parameters", "of": {"nucleus": "119Sn"}, "method": {"name": "r²SCAN", "program": "dft", "known_error": "In our tests its isomer shifts missed 27 measured ones by 0.12 mm/s on average, and its splittings were typically a quarter off, and too large for tin(II)."}, "notes": ["The parameters are for atoms at rest. Velocities are for the γ ray of 23.87 keV. The splitting has the sign of eQVzz, for the excited level's tabulated quadrupole moment Q of −132 mb (Stone, IAEA, INDC(NDS)-0833, 2021).", "The isomer shift is against CaSnO₃ or SnO₂, from the density at the nucleus by a straight line that is fitted to the measured shifts of 27 sites. How well it ranks similar crystals hasn't been tested.", "Spin–orbit coupling is left out, which can move the gradients at and beside In and Sn. In our tests it moved some heavy elements' by next to nothing, and Bi's in Bi₂Se₃ by over half.", "The remaining notes are on the crystal's structure and ground state.", "r²SCAN puts grey tin, the reference for Sn, about 0.1 eV per atom too far below white tin, the metal (against the real difference in Mehl et al., arXiv:2010.07168). So a metal's formation energy can be about 0.1 eV too high for each Sn atom, as our fit to measured intermetallics also finds, with a wide scatter. That changes its energy above the hull only where elemental Sn is a competing phase."], "structure": {"cell": {"a": 3.391, "c": 12.493}, "sites": [["In", "2a", 0, 0, 0], ["Ga", "2a", 0, 0, 0.3436], ["Sn", "2a", 0, 0, 0.6903]], "relaxed_in": "r²SCAN", "starting_structure": "a calculated one from the Alexandria database"}, "values": {"sites": {"Sn": {"isomer_shift_mm_per_s": 2.81, "quadrupole_splitting_mm_per_s": 0.31, "Vzz_1e21_V_per_m2": -3.76, "asymmetry": 0, "Vzz_axis": "along c"}}}, "ground_state": {"method": "r²SCAN", "program": "dft", "energy_above_hull_meV_per_atom": 143, "magnetic_order": "none"}, "notes_on_the_results": {"notes": ["By Löwdin's projections, Sn's valence shell holds 1.56 s and 2.24 p electrons, of which the p orbital along the axis of Vzz holds 0.77 electrons, and the two across it 0.73 each on average. These counts move charge from anions to cations, so they compare only between sites with like neighbours, and to about 0.03 electron. In our tests an imbalance of under 0.2 electron followed the gradient poorly. In a few test crystals an s electron was worth about +3.6 mm/s of shift, and a p electron −0.4."]}, "run_times": {"this_property": ["r²SCAN single point with electric field gradients (3 atoms, 13,824 k-points): 19 s on 16 vCPUs (AMD EPYC).", "r²SCAN single point with electric field gradients (3 atoms, 6,561 k-points): 26 s on 4 vCPUs (AMD EPYC).", "r²SCAN single point (3 atoms, 3,087 k-points): 16 s on 4 vCPUs (Intel Xeon).", "Together these used 7.9 vCPU-minutes."]}}